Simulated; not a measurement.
{"material": "amorphous SiTiO₄ on 3C-SiC", "family": "amorphous insulators on silicon, germanium and other cubic channels", "design": {"channel": "3C-SiC", "host": "Si", "guest": "Ti", "share": 0.5, "nitrogen": 0}, "what": "one periodic stack of amorphous SiTiO₄ and 3C-SiC(001), with two interfaces", "formula": "Ti15C60O80Si85", "method": "A stack is periodic, with two abrupt interfaces on 3C-SiC(001), and has no native oxide, interlayer, hydrogen or fixed charge. Both of the channel's faces end in Si. The insulator has just enough extra anions to take the electrons of the faces' cut bonds. The insulator was melted and quenched between the faces by the learned potential PET-MAD, with every mass set to 25 u, under restraints that keep the channel whole, its back bonds free of anions, the anions apart and the film unpolarised. Then r²SCAN relaxed it for up to about eight steps at one k-point, with the channel's inner planes held, and lined up the two sides by the potentials at their atoms. The insulator's edges are medians over 6 cells of the glass alone, which PET-MAD quenched and r²SCAN relaxed. They are from PBE0 with 1/ε∞ of exact exchange, in one snapshot of PET-MAD's zero-point and 300 K vibrations. The channel's edges are HSE06's at r²SCAN's lattice, with the valence edge raised as spin–orbit coupling raises r²SCAN's. The code is our DFT code, but for the channel's lattice and spin–orbit shift and the glass's ε∞, which are VASP's.", "check_against_measurements": {"summary": "This method failed its check, against internal photoemission from one group on 12 channels and photoemission from seven groups on silicon. Between channels, a change in the insulator's conduction edge over the channel's valence edge was 0.68 eV off (root mean square), where 0.5 was allowed and predicting no change gives 0.70. A change of insulator was 0.69 eV off for electrons, against 0.64, and 0.87 for holes, against 0.92. Without silica, both were about twice as far off as predicting no change. Against internal photoemission, the conduction edges of insulators other than silica lay 0.5 eV too low on silicon, on average, and 0.5 eV too high on germanium. Barriers for holes were 0.7 eV too high on average, and Al₂O₃'s and HfO₂'s on silicon 0.9 to 2.3 eV too high. Nine of the alloy channels weren't compared, SiGe among them. The channel's gap, which the barrier for electrons subtracts, is unchecked, as are the density, the permittivity and the bonds.", "properties": {}}, "caveats": ["The potential feels no long-range field, and it sets where the ions near the interface end up, and so the interface's dipole. Melting eight pairs again in r²SCAN moved their mean barriers by up to 0.7 eV, and the standard errors leave that out.", "A stack has a gap if r²SCAN gives it over 0.3 eV at its one k-point. The others are averaged in, and the mean is unsound if they are the majority.", "By our own rule, a cell is partly crystallised if its cations' strongest Bragg peak is over half a perfect crystal's. Glassy ones have 0.15 to 0.4 of it, and some lie between.", "The hybrid's gaps of these glasses can miss those of real films by about 2 eV either way. Silica's is 9.9 eV against a measured 8.9 (Afanas'ev and Stesmans, 2000)."], "against_photoemission": "This very pair wasn't compared. In the check's SiO₂ on 3C-SiC, the insulator's conduction edge over the channel's valence edge is within 0.1 eV of one group's measured value, and the barrier for holes is 1.09 eV above what follows from that group's gap of the insulator. This design may miss by another amount.", "this_stack": {"electron_barrier_ev": 1.989, "hole_barrier_ev": 2.368, "r2scan_gap_at_one_k_point_ev": 2.538}, "mean_of_all_stacks": {"electron_barrier_ev": 1.891, "hole_barrier_ev": 2.466, "percent_with_a_gap": 100.0}, "partly_crystallised": false, "strongest_bragg_peak_of_the_cations": 0.306, "mean_atom_of_the_channel_faces": {"bonds_to_insulator_anions": 2.0, "bonds_to_insulator_cations": 0.0, "bonds_along_the_face": 0.0, "share_with_under_four_bonds": 0.0}, "largest_force_left_ev_angstrom": 0.096, "quench_ps": 13.8, "structure_from_learned_potential": {"lattice_angstrom": [[8.708, 4.354, 0.0], [-4.354, 8.708, 0.0], [0.0, 0.0, 32.298]], "sites_fractional": [["Si", 0.0341, 0.0178, 0.4082], ["Si", 0.3207, 0.1044, 0.4], ["Si", 0.1957, 0.398, 0.4017], ["Si", 0.4822, 0.4939, 0.4011], ["Si", 0.3959, 0.7996, 0.397], ["Si", 0.677, 0.9018, 0.4033], ["Si", 0.609, 0.2009, 0.4015], ["Si", 0.902, 0.3013, 0.4031], ["Si", 0.7628, 0.6039, 0.4105], ["Si", 0.1239, 0.6982, 0.4068], ["C", 0.2549, 0.2516, 0.3691], ["C", 0.3542, 0.9528, 0.3666], ["C", 0.4462, 0.6464, 0.3677], ["C", 0.548, 0.3479, 0.3696], ["C", 0.6518, 0.0509, 0.3684], ["C", 0.7427, 0.7522, 0.3727], ["C", 0.8461, 0.459, 0.3744], ["C", 0.9561, 0.1501, 0.3711], ["C", 0.0505, 0.8505, 0.3758], ["C", 0.1502, 0.5512, 0.3698], ["Si", 0.1023, 0.2005, 0.3364], ["Si", 0.1981, 0.9005, 0.3368], ["Si", 0.2967, 0.5984, 0.3352], ["Si", 0.4013, 0.3003, 0.3354], ["Si", 0.5032, 0.0014, 0.3346], ["Si", 0.5989, 0.6994, 0.3361], ["Si", 0.7005, 0.4023, 0.3375], ["Si", 0.8054, 0.0989, 0.3369], ["Si", 0.8994, 0.8007, 0.3397], ["Si", 0.9965, 0.5037, 0.3381], ["C", 0.15, 0.05, 0.3033], ["C", 0.45, 0.15, 0.3033], ["C", 0.35, 0.45, 0.3033], ["C", 0.65, 0.55, 0.3033], ["C", 0.55, 0.85, 0.3033], ["C", 0.85, 0.95, 0.3033], ["C", 0.75, 0.25, 0.3033], ["C", 0.05, 0.35, 0.3033], ["C", 0.95, 0.65, 0.3033], ["C", 0.25, 0.75, 0.3033], ["Si", 0.0, 0.0, 0.2696], ["Si", 0.3, 0.1, 0.2696], ["Si", 0.2, 0.4, 0.2696], ["Si", 0.5, 0.5, 0.2696], ["Si", 0.4, 0.8, 0.2696], ["Si", 0.7, 0.9, 0.2696], ["Si", 0.6, 0.2, 0.2696], ["Si", 0.9, 0.3, 0.2696], ["Si", 0.8, 0.6, 0.2696], ["Si", 0.1, 0.7, 0.2696], ["C", 0.25, 0.25, 0.2359], ["C", 0.35, 0.95, 0.2359], ["C", 0.45, 0.65, 0.2359], ["C", 0.55, 0.35, 0.2359], ["C", 0.65, 0.05, 0.2359], ["C", 0.75, 0.75, 0.2359], ["C", 0.85, 0.45, 0.2359], ["C", 0.95, 0.15, 0.2359], ["C", 0.05, 0.85, 0.2359], ["C", 0.15, 0.55, 0.2359], ["Si", 0.1, 0.2, 0.2022], ["Si", 0.2, 0.9, 0.2022], ["Si", 0.3, 0.6, 0.2022], ["Si", 0.4, 0.3, 0.2022], ["Si", 0.5, 1.0, 0.2022], ["Si", 0.6, 0.7, 0.2022], ["Si", 0.7, 0.4, 0.2022], ["Si", 0.8, 0.1, 0.2022], ["Si", 0.9, 0.8, 0.2022], ["Si", 1.0, 0.5, 0.2022], ["C", 0.15, 0.05, 0.1685], ["C", 0.45, 0.15, 0.1685], ["C", 0.35, 0.45, 0.1685], ["C", 0.65, 0.55, 0.1685], ["C", 0.55, 0.85, 0.1685], ["C", 0.85, 0.95, 0.1685], ["C", 0.75, 0.25, 0.1685], ["C", 0.05, 0.35, 0.1685], ["C", 0.95, 0.65, 0.1685], ["C", 0.25, 0.75, 0.1685], ["Si", 0.0, 0.0, 0.1348], ["Si", 0.3, 0.1, 0.1348], ["Si", 0.2, 0.4, 0.1348], ["Si", 0.5, 0.5, 0.1348], ["Si", 0.4, 0.8, 0.1348], ["Si", 0.7, 0.9, 0.1348], ["Si", 0.6, 0.2, 0.1348], ["Si", 0.9, 0.3, 0.1348], ["Si", 0.8, 0.6, 0.1348], ["Si", 0.1, 0.7, 0.1348], ["C", 0.25, 0.25, 0.1011], ["C", 0.35, 0.95, 0.1011], ["C", 0.45, 0.65, 0.1011], ["C", 0.55, 0.35, 0.1011], ["C", 0.65, 0.05, 0.1011], ["C", 0.75, 0.75, 0.1011], ["C", 0.85, 0.45, 0.1011], ["C", 0.95, 0.15, 0.1011], ["C", 0.05, 0.85, 0.1011], ["C", 0.15, 0.55, 0.1011], ["Si", 0.0949, 0.1974, 0.0656], ["Si", 0.1984, 0.8999, 0.0678], ["Si", 0.3014, 0.5994, 0.0676], ["Si", 0.4026, 0.3014, 0.0662], ["Si", 0.4997, 0.0015, 0.0685], ["Si", 0.5975, 0.7022, 0.0681], ["Si", 0.6928, 0.4023, 0.0663], ["Si", 0.8009, 0.1022, 0.0656], ["Si", 0.9021, 0.8008, 0.068], ["Si", 0.998, 0.4978, 0.0676], ["C", 0.1461, 0.0452, 0.0319], ["C", 0.449, 0.1469, 0.034], ["C", 0.352, 0.4524, 0.0311], ["C", 0.6424, 0.5567, 0.0324], ["C", 0.5492, 0.8532, 0.0354], ["C", 0.8568, 0.9485, 0.032], ["C", 0.7368, 0.2538, 0.031], ["C", 0.0395, 0.3474, 0.0309], ["C", 0.9501, 0.6494, 0.0355], ["C", 0.2497, 0.7499, 0.0352], ["Si", 0.0125, 0.9677, 0.9953], ["Si", 0.2979, 0.1026, 0.0011], ["Si", 0.1966, 0.396, 0.0006], ["Si", 0.4895, 0.5352, 0.9954], ["Si", 0.3939, 0.8174, 0.0028], ["Si", 0.7027, 0.8917, 0.0027], ["Si", 0.594, 0.1688, 0.996], ["Si", 0.8731, 0.3297, 0.9971], ["Si", 0.7964, 0.614, 0.0027], ["Si", 0.1049, 0.6839, 0.0028], ["O", 0.5094, 0.2159, 0.955], ["O", 0.2094, 0.343, 0.772], ["O", 0.6013, 0.3082, 0.8865], ["Si", 0.6592, 0.5342, 0.7835], ["Ti", 0.0888, 0.5574, 0.5007], ["Ti", 0.5882, 0.6804, 0.5973], ["O", 0.1796, 0.7038, 0.6082], ["O", 0.7165, 0.0006, 0.5941], ["Si", 0.2913, 0.2314, 0.7415], ["Si", 0.6778, 0.0583, 0.692], ["Ti", 0.5443, 0.9646, 0.4833], ["O", 0.9717, 0.6005, 0.6417], ["O", 0.3994, 0.2061, 0.8252], ["O", 0.7892, 0.528, 0.8156], ["O", 0.3395, 0.447, 0.4261], ["O", 0.3464, 0.958, 0.9771], ["O", 0.8396, 0.1177, 0.8843], ["O", 0.5976, 0.7997, 0.5018], ["O", 0.9912, 0.9799, 0.7988], ["Ti", 0.996, 0.4224, 0.6313], ["Ti", 0.1021, 0.8356, 0.8101], ["O", 0.4565, 0.2339, 0.7483], ["O", 0.616, 0.5382, 0.4276], ["Si", 0.2202, 0.7472, 0.715], ["Si", 0.2285, 0.3346, 0.5582], ["Si", 0.2608, 0.7526, 0.5678], ["O", 0.7532, 0.2508, 0.426], ["O", 0.4381, 0.684, 0.9759], ["O", 0.959, 0.0302, 0.4516], ["O", 0.9977, 0.6925, 0.8253], ["O", 0.5342, 0.436, 0.7996], ["O", 0.6588, 0.1957, 0.8078], ["Ti", 0.1644, 0.3267, 0.871], ["Ti", 0.3827, 0.0183, 0.8373], ["Si", 0.9567, 0.5383, 0.8113], ["O", 0.5265, 0.8506, 0.4243], ["O", 0.0518, 0.3462, 0.4258], ["O", 0.1512, 0.5426, 0.9768], ["Ti", 0.7703, 0.7308, 0.5086], ["Si", 0.484, 0.3386, 0.9212], ["O", 0.8125, 0.99, 0.6702], ["O", 0.1459, 0.3859, 0.5992], ["O", 0.8647, 0.886, 0.5178], ["O", 0.6453, 0.4015, 0.5357], ["O", 0.3342, 0.3539, 0.8998], ["O", 0.4445, 0.0272, 0.582], ["O", 0.9436, 0.8492, 0.6152], ["O", 0.8834, 0.225, 0.5155], ["O", 0.1995, 0.6693, 0.528], ["Ti", 0.128, 0.4331, 0.7263], ["O", 0.7495, 0.7527, 0.9767], ["O", 0.588, 0.2427, 0.5964], ["O", 0.8434, 0.4814, 0.9761], ["O", 0.5363, 0.0189, 0.8709], ["O", 0.2163, 0.9095, 0.5599], ["O", 0.8652, 0.3719, 0.5956], ["Si", 0.7918, 0.9008, 0.6286], ["O", 0.648, 0.0848, 0.5093], ["O", 0.1671, 0.7822, 0.7609], ["O", 0.3859, 0.3859, 0.5582], ["O", 0.2136, 0.0902, 0.7557], ["O", 0.0502, 0.4415, 0.8416], ["O", 0.3745, 0.0116, 0.5027], ["O", 0.3788, 0.7978, 0.7127], ["Si", 0.3179, 0.034, 0.5494], ["O", 0.4664, 0.1437, 0.4264], ["O", 0.6577, 0.0257, 0.9763], ["O", 0.1161, 0.8082, 0.6796], ["Ti", 0.07, 0.1437, 0.7905], ["O", 0.9902, 0.5058, 0.7622], ["O", 0.7131, 0.4661, 0.7404], ["O", 0.2445, 0.2481, 0.9783], ["O", 0.7193, 0.9733, 0.4462], ["O", 0.2366, 0.8997, 0.8449], ["Si", 0.0526, 0.7461, 0.6372], ["O", 0.5579, 0.0679, 0.6566], ["O", 0.447, 0.9357, 0.7926], ["O", 0.5589, 0.5025, 0.6094], ["O", 0.7246, 0.2095, 0.706], ["O", 0.8389, 0.2406, 0.9563], ["O", 0.8111, 0.6791, 0.4522], ["O", 0.1565, 0.3928, 0.5159], ["O", 0.9092, 0.5429, 0.518], ["Ti", 0.8327, 0.0535, 0.4936], ["O", 0.1465, 0.1713, 0.8422], ["O", 0.0593, 0.8172, 0.976], ["O", 0.6284, 0.9557, 0.7278], ["O", 0.2681, 0.7592, 0.4258], ["Si", 0.5146, 0.2714, 0.7948], ["O", 0.7205, 0.6678, 0.5602], ["O", 0.68, 0.7788, 0.6368], ["Ti", 0.8362, 0.3341, 0.7289], ["Si", 0.9343, 0.1641, 0.9228], ["O", 0.2365, 0.2952, 0.6985], ["O", 0.0002, 0.0425, 0.9507], ["Si", 0.5756, 0.0834, 0.6069], ["O", 0.2158, 0.5814, 0.7078], ["O", 0.0659, 0.6225, 0.4475], ["O", 0.9309, 0.2388, 0.7669], ["O", 0.9732, 0.3707, 0.6876], ["O", 0.5256, 0.4668, 0.9511], ["O", 0.4234, 0.733, 0.5745], ["O", 0.0523, 0.2751, 0.912], ["Si", 0.541, 0.383, 0.5752], ["Ti", 0.6654, 0.152, 0.8634], ["O", 0.5995, 0.6852, 0.7734], ["Ti", 0.8284, 0.3801, 0.5404], ["Ti", 0.5137, 0.8346, 0.7509], ["O", 0.1886, 0.0571, 0.4259], ["O", 0.2274, 0.1705, 0.5548]]}, "structure_after_r2scan": {"lattice_angstrom": [[8.708, 4.354, 0.0], [-4.354, 8.708, 0.0], [0.0, 0.0, 32.298]], "sites_fractional": [["Si", 0.0373, 0.0138, 0.4082], ["Si", 0.3218, 0.1057, 0.4005], ["Si", 0.1967, 0.3975, 0.4019], ["Si", 0.4831, 0.4947, 0.4014], ["Si", 0.3983, 0.8011, 0.3977], ["Si", 0.6796, 0.9014, 0.4039], ["Si", 0.6082, 0.2023, 0.4021], ["Si", 0.9024, 0.3004, 0.4034], ["Si", 0.7659, 0.597, 0.4098], ["Si", 0.1278, 0.6963, 0.4083], ["C", 0.2549, 0.2518, 0.3692], ["C", 0.3561, 0.9534, 0.3672], ["C", 0.4466, 0.6475, 0.3682], ["C", 0.5485, 0.3489, 0.3697], ["C", 0.6527, 0.0506, 0.3695], ["C", 0.7445, 0.7509, 0.3737], ["C", 0.8464, 0.4564, 0.3739], ["C", 0.9567, 0.1484, 0.3719], ["C", 0.0529, 0.8482, 0.3762], ["C", 0.1504, 0.551, 0.3705], ["Si", 0.1024, 0.2003, 0.3367], ["Si", 0.1999, 0.9002, 0.3372], ["Si", 0.2972, 0.599, 0.3356], ["Si", 0.4014, 0.3005, 0.3357], ["Si", 0.5041, 0.0015, 0.3349], ["Si", 0.5995, 0.6994, 0.3365], ["Si", 0.7004, 0.4017, 0.3375], ["Si", 0.8055, 0.0986, 0.3373], ["Si", 0.9006, 0.8, 0.34], ["Si", 0.9973, 0.5033, 0.3382], ["C", 0.15, 0.05, 0.3033], ["C", 0.45, 0.15, 0.3033], ["C", 0.35, 0.45, 0.3033], ["C", 0.65, 0.55, 0.3033], ["C", 0.55, 0.85, 0.3033], ["C", 0.85, 0.95, 0.3033], ["C", 0.75, 0.25, 0.3033], ["C", 0.05, 0.35, 0.3033], ["C", 0.95, 0.65, 0.3033], ["C", 0.25, 0.75, 0.3033], ["Si", 0.0, 0.0, 0.2696], ["Si", 0.3, 0.1, 0.2696], ["Si", 0.2, 0.4, 0.2696], ["Si", 0.5, 0.5, 0.2696], ["Si", 0.4, 0.8, 0.2696], ["Si", 0.7, 0.9, 0.2696], ["Si", 0.6, 0.2, 0.2696], ["Si", 0.9, 0.3, 0.2696], ["Si", 0.8, 0.6, 0.2696], ["Si", 0.1, 0.7, 0.2696], ["C", 0.25, 0.25, 0.2359], ["C", 0.35, 0.95, 0.2359], ["C", 0.45, 0.65, 0.2359], ["C", 0.55, 0.35, 0.2359], ["C", 0.65, 0.05, 0.2359], ["C", 0.75, 0.75, 0.2359], ["C", 0.85, 0.45, 0.2359], ["C", 0.95, 0.15, 0.2359], ["C", 0.05, 0.85, 0.2359], ["C", 0.15, 0.55, 0.2359], ["Si", 0.1, 0.2, 0.2022], ["Si", 0.2, 0.9, 0.2022], ["Si", 0.3, 0.6, 0.2022], ["Si", 0.4, 0.3, 0.2022], ["Si", 0.5, 1.0, 0.2022], ["Si", 0.6, 0.7, 0.2022], ["Si", 0.7, 0.4, 0.2022], ["Si", 0.8, 0.1, 0.2022], ["Si", 0.9, 0.8, 0.2022], ["Si", 1.0, 0.5, 0.2022], ["C", 0.15, 0.05, 0.1685], ["C", 0.45, 0.15, 0.1685], ["C", 0.35, 0.45, 0.1685], ["C", 0.65, 0.55, 0.1685], ["C", 0.55, 0.85, 0.1685], ["C", 0.85, 0.95, 0.1685], ["C", 0.75, 0.25, 0.1685], ["C", 0.05, 0.35, 0.1685], ["C", 0.95, 0.65, 0.1685], ["C", 0.25, 0.75, 0.1685], ["Si", 0.0, 0.0, 0.1348], ["Si", 0.3, 0.1, 0.1348], ["Si", 0.2, 0.4, 0.1348], ["Si", 0.5, 0.5, 0.1348], ["Si", 0.4, 0.8, 0.1348], ["Si", 0.7, 0.9, 0.1348], ["Si", 0.6, 0.2, 0.1348], ["Si", 0.9, 0.3, 0.1348], ["Si", 0.8, 0.6, 0.1348], ["Si", 0.1, 0.7, 0.1348], ["C", 0.25, 0.25, 0.1011], ["C", 0.35, 0.95, 0.1011], ["C", 0.45, 0.65, 0.1011], ["C", 0.55, 0.35, 0.1011], ["C", 0.65, 0.05, 0.1011], ["C", 0.75, 0.75, 0.1011], ["C", 0.85, 0.45, 0.1011], ["C", 0.95, 0.15, 0.1011], ["C", 0.05, 0.85, 0.1011], ["C", 0.15, 0.55, 0.1011], ["Si", 0.0958, 0.197, 0.066], ["Si", 0.1989, 0.8991, 0.0681], ["Si", 0.3023, 0.5989, 0.0675], ["Si", 0.403, 0.3008, 0.0663], ["Si", 0.5001, 0.0006, 0.0686], ["Si", 0.5975, 0.7016, 0.0681], ["Si", 0.6939, 0.4018, 0.0663], ["Si", 0.8016, 0.1014, 0.0657], ["Si", 0.9026, 0.8, 0.0682], ["Si", 0.9983, 0.4973, 0.0678], ["C", 0.1472, 0.0446, 0.0328], ["C", 0.45, 0.1463, 0.0346], ["C", 0.3539, 0.4516, 0.0314], ["C", 0.6431, 0.5557, 0.033], ["C", 0.5497, 0.8525, 0.0357], ["C", 0.8578, 0.9478, 0.0326], ["C", 0.7393, 0.2528, 0.031], ["C", 0.0411, 0.3469, 0.0317], ["C", 0.9504, 0.6483, 0.0361], ["C", 0.2503, 0.7491, 0.0357], ["Si", 0.0147, 0.9658, 0.997], ["Si", 0.2987, 0.1012, 0.002], ["Si", 0.1982, 0.3955, 0.0015], ["Si", 0.4923, 0.5336, 0.996], ["Si", 0.3946, 0.8154, 0.0034], ["Si", 0.7039, 0.8911, 0.0034], ["Si", 0.5962, 0.1684, 0.9976], ["Si", 0.8777, 0.3287, 0.998], ["Si", 0.7969, 0.6129, 0.0035], ["Si", 0.1051, 0.6825, 0.0037], ["O", 0.5145, 0.2168, 0.9565], ["O", 0.2503, 0.3158, 0.7716], ["O", 0.6236, 0.3012, 0.8888], ["Si", 0.6991, 0.5085, 0.7812], ["Ti", 0.1193, 0.5348, 0.5011], ["Ti", 0.6193, 0.648, 0.5987], ["O", 0.2177, 0.6777, 0.6138], ["O", 0.742, 0.9609, 0.5973], ["Si", 0.3325, 0.2046, 0.7407], ["Si", 0.7092, 0.0299, 0.6936], ["Ti", 0.5671, 0.928, 0.4872], ["O", 0.0099, 0.572, 0.647], ["O", 0.4446, 0.1825, 0.8266], ["O", 0.8271, 0.5029, 0.8137], ["O", 0.3405, 0.4475, 0.4266], ["O", 0.3471, 0.9565, 0.9781], ["O", 0.8535, 0.1062, 0.8862], ["O", 0.6223, 0.7614, 0.5026], ["O", 0.0333, 0.9584, 0.7993], ["Ti", 0.0353, 0.3971, 0.6317], ["Ti", 0.1392, 0.8125, 0.8127], ["O", 0.4972, 0.2052, 0.7485], ["O", 0.6166, 0.5396, 0.4279], ["Si", 0.2598, 0.7236, 0.718], ["Si", 0.2615, 0.3071, 0.5575], ["Si", 0.2908, 0.725, 0.5717], ["O", 0.7538, 0.2501, 0.4265], ["O", 0.4384, 0.6814, 0.9769], ["O", 0.9669, 0.0092, 0.4525], ["O", 0.03, 0.6711, 0.8268], ["O", 0.5727, 0.4126, 0.7973], ["O", 0.6988, 0.1763, 0.8095], ["Ti", 0.1921, 0.3064, 0.8705], ["Ti", 0.4143, 0.9959, 0.8403], ["Si", 0.9937, 0.5187, 0.8099], ["O", 0.5295, 0.849, 0.4258], ["O", 0.0517, 0.3469, 0.4266], ["O", 0.1515, 0.5414, 0.978], ["Ti", 0.7984, 0.6976, 0.5089], ["Si", 0.5027, 0.3366, 0.9218], ["O", 0.8399, 0.9516, 0.6732], ["O", 0.1837, 0.3656, 0.5988], ["O", 0.8913, 0.8528, 0.5183], ["O", 0.6811, 0.3707, 0.5376], ["O", 0.3554, 0.3469, 0.8986], ["O", 0.4685, 0.0058, 0.5853], ["O", 0.9753, 0.8171, 0.619], ["O", 0.9111, 0.1912, 0.5191], ["O", 0.2238, 0.6404, 0.5331], ["Ti", 0.1704, 0.4093, 0.7262], ["O", 0.7501, 0.7517, 0.978], ["O", 0.629, 0.2111, 0.5988], ["O", 0.8435, 0.4796, 0.9775], ["O", 0.5593, 0.0012, 0.8762], ["O", 0.2436, 0.8821, 0.5653], ["O", 0.9, 0.3483, 0.5977], ["Si", 0.8204, 0.8626, 0.6314], ["O", 0.6708, 0.0452, 0.5157], ["O", 0.213, 0.7536, 0.7649], ["O", 0.4224, 0.3455, 0.5584], ["O", 0.2554, 0.0638, 0.7554], ["O", 0.0841, 0.4177, 0.8394], ["O", 0.3976, 0.9794, 0.506], ["O", 0.4165, 0.78, 0.7149], ["Si", 0.3422, 0.0068, 0.5525], ["O", 0.4652, 0.1489, 0.4265], ["O", 0.6609, 0.0264, 0.9775], ["O", 0.1486, 0.7831, 0.6844], ["Ti", 0.1121, 0.1209, 0.7897], ["O", 0.036, 0.4885, 0.7615], ["O", 0.7567, 0.4413, 0.7385], ["O", 0.2461, 0.2475, 0.9797], ["O", 0.7279, 0.9599, 0.4483], ["O", 0.2678, 0.8777, 0.8488], ["Si", 0.0875, 0.7191, 0.6417], ["O", 0.5872, 0.0367, 0.659], ["O", 0.485, 0.9033, 0.7977], ["O", 0.5879, 0.4702, 0.6104], ["O", 0.7618, 0.182, 0.7047], ["O", 0.8572, 0.2423, 0.9561], ["O", 0.8308, 0.6497, 0.4525], ["O", 0.19, 0.368, 0.5157], ["O", 0.9421, 0.5143, 0.5193], ["Ti", 0.8514, 0.0235, 0.4965], ["O", 0.1896, 0.1484, 0.8416], ["O", 0.0589, 0.8154, 0.9774], ["O", 0.6621, 0.9414, 0.7329], ["O", 0.271, 0.7623, 0.4265], ["Si", 0.5551, 0.247, 0.7944], ["O", 0.7515, 0.6373, 0.5615], ["O", 0.7129, 0.7376, 0.6401], ["Ti", 0.8758, 0.3049, 0.7267], ["Si", 0.9491, 0.1592, 0.9236], ["O", 0.2795, 0.2711, 0.6981], ["O", 0.0112, 0.04, 0.9523], ["Si", 0.6053, 0.0522, 0.609], ["O", 0.263, 0.558, 0.7098], ["O", 0.0868, 0.6183, 0.4512], ["O", 0.9718, 0.2181, 0.7659], ["O", 0.018, 0.3389, 0.6876], ["O", 0.5343, 0.4671, 0.9516], ["O", 0.4542, 0.7058, 0.5762], ["O", 0.0724, 0.2595, 0.9097], ["Si", 0.5762, 0.3484, 0.5766], ["Ti", 0.6814, 0.1408, 0.8657], ["O", 0.6409, 0.6612, 0.7724], ["Ti", 0.864, 0.351, 0.5421], ["Ti", 0.5503, 0.813, 0.7536], ["O", 0.1895, 0.0594, 0.4264], ["O", 0.2495, 0.1428, 0.5562]]}, "definitions": "The barrier for holes is the channel's valence edge less the insulator's, and that for electrons is the insulator's conduction edge less the channel's. By our own rule, the glass's valence edge passes over one filled level for every 20 anions, which in oxides usually puts it 0.2 to 0.7 eV under the highest, and with nitrogen can put it further. Its conduction edge passes over up to as many empty levels that are spread over fewer than ten atoms.", "run_times": ["r²SCAN and HSE06 on the channel's crystal in our DFT code (8 atoms): 9 s on 16 vCPUs (AMD EPYC).", "melt, quench and vibrations of the glass with PET-MAD, 6 runs (108 atoms): 1,523 to 1,794 s each on 4 vCPUs (AMD EPYC).", "r²SCAN relaxation of the glass in our DFT code, 6 runs (108 atoms): 120 to 545 s each on 16 vCPUs (AMD EPYC, Intel Xeon).", "levels of the glass in our DFT code, once with HSE06 and twice with dielectric-dependent PBE0, 6 runs (108 atoms): 301 to 599 s each on 16 vCPUs (AMD EPYC, Intel Xeon).", "melt and quench of the insulator on the channel with PET-MAD, 10 runs (240 atoms): 1,081 to 1,509 s each on 16 vCPUs (AMD EPYC).", "r²SCAN relaxation of the stack in our DFT code, 10 runs (240 atoms): 93 to 221 s each on 16 vCPUs (AMD EPYC, Intel Xeon)."]}